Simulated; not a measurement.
{"formula": "C16H10F2O3", "space_group": "P-1", "property": "spin–orbit splittings at the band edges", "method": {"name": "r²SCAN with spin–orbit coupling", "program": "dft", "known_error": "In our tests on 11 semiconductors with no atom heavier than tellurium, r²SCAN's split-off energies were typically 5% under the measured ones (in Carrier and Wei, arXiv:cond-mat/0403409), while its gaps are usually too narrow, and its spin splittings have had only one test against measurement (Sakano et al., arXiv:1205.3005)."}, "notes": ["The bands, and so the gap, were made self-consistent with spin–orbit coupling, with no atom moved.", "The crystal has an inversion, which with time reversal keeps every level twofold, so no band's spins are split.", "Coordinates of k are in the reciprocal axes of the conventional cell.", "The remaining notes are on the crystal's structure and ground state.", "In a crystal of molecules, the gap in r²SCAN+rVV10 was typically 35 to 45% narrower than by G₀W₀ in our tests."], "structure": {"cell": {"a": 6.867, "b": 8.427, "c": 10.227, "alpha": 92.78, "beta": 103.32, "gamma": 93.83}, "sites": [["C", "2i", 0.0013, 0.3075, 0.0694], ["C", "2i", 0.0186, 0.785, 0.8234], ["C", "2i", 0.0903, 0.2692, 0.3127], ["C", "2i", 0.1076, 0.7385, 0.0601], ["C", "2i", 0.1456, 0.9254, 0.8487], ["C", "2i", 0.1662, 0.1783, 0.4158], ["C", "2i", 0.2168, 0.5017, 0.454], ["C", "2i", 0.234, 0.6674, 0.4593], ["C", "2i", 0.2359, 0.8773, 0.085], ["C", "2i", 0.2521, 0.9706, 0.9791], ["C", "2i", 0.2754, 0.2391, 0.5484], ["C", "2i", 0.2967, 0.4141, 0.5646], ["C", "2i", 0.3364, 0.7513, 0.5771], ["C", "2i", 0.3653, 0.3739, 0.8765], ["C", "2i", 0.4024, 0.5016, 0.6846], ["C", "2i", 0.419, 0.6667, 0.6866], ["H", "2i", 0.1049, 0.4133, 0.0886], ["H", "2i", 0.0932, 0.6657, 0.1423], ["H", "2i", 0.166, 0.9963, 0.7666], ["H", "2i", 0.1692, 0.7284, 0.3708], ["H", "2i", 0.2605, 0.2777, 0.8206], ["H", "2i", 0.2844, 0.4713, 0.9072], ["H", "2i", 0.3243, 0.9112, 0.186], ["H", "2i", 0.3511, 0.0786, 0.998], ["H", "2i", 0.3523, 0.8808, 0.5856], ["H", "2i", 0.4609, 0.3293, 0.9648], ["O", "2i", 0.1166, 0.4298, 0.3326], ["O", "2i", 0.3437, 0.1484, 0.6359], ["O", "2i", 0.4971, 0.4324, 0.7959], ["F", "2i", 0.1461, 0.0189, 0.3949], ["F", "2i", 0.4771, 0.2519, 0.1995]], "relaxed_in": "r²SCAN+rVV10", "starting_structure": "a measured one from the Crystallography Open Database"}, "values": {"r²SCAN_gap_without_the_coupling_eV": 2.42, "r²SCAN_gap_with_the_coupling_eV": 2.42, "valence_top_at": "zone-boundary point k = (0.5, 0, −0.5)", "conduction_bottom_at": "zone-boundary point k = (−0.5, 0.5, 0.5)", "valence_spin_splitting_meV": 0, "valence_spin_splitting_coefficient_α_eV_Å": 0, "conduction_spin_splitting_meV": 0, "conduction_spin_splitting_coefficient_α_eV_Å": 0}, "ground_state": {"method": "r²SCAN+rVV10", "program": "dft", "energy_above_hull_meV_per_atom": 305, "magnetic_order": "none"}, "notes_on_the_results": {"notes": ["Without the coupling, neither edge is a threefold level that lies clear of the other bands, so no split-off energy is given.", "The remaining notes are on the crystal's structure and ground state.", "Its volume ends 5% smaller than in the measured structure from which it began. The calculation leaves out thermal and zero-point expansion."]}, "run_times": {"this_property": ["r²SCAN single point, 2 runs (62 atoms): 11 s (20 k-points) and 23 s (72 k-points) on 16 vCPUs (Intel Xeon).", "r²SCAN single point with band energies, 2 runs (62 atoms, 20 k-points): 14 s (bands at 54 k-points) and 37 s (bands at 82 k-points) on 16 vCPUs (AMD EPYC).", "r²SCAN+SOC single point with band energies (62 atoms, 20 k-points, with a search for the band edges over many further k-points): 31 s on 16 vCPUs (Intel Xeon).", "Together these used 31 vCPU-minutes."]}}